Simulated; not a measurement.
{"formula": "Cu2Mn3Sn(PO4)6", "space_group": "P1", "property": "relaxed structure and formation energy", "method": {"name": "r²SCAN+U (U = 1.7 eV on Mn)", "program": "dft", "known_error": "On oxides and halides with a U in our tests, it missed measured formation enthalpies by 0.03 eV per atom and volumes by 1% on average. Its competing phases and elements may have used any of our builds. Put on one zero, their energies agreed within 0.13 meV per atom in nine of ten, but about one magnetic run in fifty ended in another state."}, "notes": ["A learned potential took the relaxation's first steps, and DFT finished it. No distortion of lower symmetry was looked for, except any that an order of spins or orbitals brings, so the crystal may be unstable against one.", "The values with spin–orbit coupling rest on a further run, with no atom moved and the spins started along c. All the others leave it out.", "The hull is built from a list of measured and predicted phases of these elements, in the same method. Most of those were relaxed by a learned potential and then loosely by DFT, which in a few left the potential's cell as it was.", "The energies of the metals with a U, and of O₂, F₂ and Cl₂, each have a shift that is fitted to measured formation enthalpies.", "A label such as Cu1 counts that element's sites, in the structure's order.", "r²SCAN binds monovalent Cu in oxides too weakly against divalent Cu and the metal, by about 0.1 eV for each Cu atom in our test against measurement. So it makes Cu₂O unstable against CuO and Cu, though the real one is stable.", "r²SCAN+U can choose the wrong magnetic order, or give one to a crystal that really has none.", "With a U, an order of the d orbitals can distort a crystal far more than it really does."], "caution": "Some of these results are doubtful; see the notes after them.", "values": {"formation_energy_eV_per_atom": -2.107, "energy_above_hull_meV_per_atom": 58, "band_gap_eV": 0.39, "gap_is_direct": true, "least_direct_gap_eV": 0.39, "density_g_per_cm3": 3.76, "volume_Å3_per_atom": 12.02, "magnetic_order": "ferrimagnetic", "kind_of_order_is_decided_in_this_method": true, "net_moment_μB_per_formula_unit": 3.0, "formation_energy_with_spin_orbit_eV_per_atom": -2.107, "band_gap_with_spin_orbit_eV": 0.39, "dimensions_of_bonding": 3, "is_polar": true, "nearest_neighbours_Å": {"P–O": 1.49, "Mn–O": 1.84, "Cu–O": 1.97, "Sn–O": 1.97}, "neighbours": {"Cu1": "6 O (5 at 2.01 to 2.28 and 1 at 2.57 Å)", "Cu2": "6 O (4 at 1.97 to 2.08 and 2 at 2.37 to 2.41 Å)", "Mn1 and Mn2": "6 O (5 at 1.87 to 2.03 and 1 at 2.28 to 2.29 Å) [MnO₆ octahedron, uneven bonds, angles 72 to 107°]", "Mn3": "6 O at 1.84 to 2.00 Å [MnO₆ octahedron, angles 76 to 100°]", "Sn": "6 O at 1.97 to 2.15 Å [SnO₆ octahedron, angles 73 to 101°]", "P1, P2, P3, P4, P5 and P6": "4 O at 1.49 to 1.58 Å", "O1, O7, O18 and O22": "1 P at 1.56 to 1.58 Å, 1 Mn at 1.85 to 2.00 Å and 1 Cu at 2.04 to 2.28 Å", "O2 and O21": "1 P at 1.57 to 1.58 Å, 1 Cu at 2.05 to 2.08 Å and 1 Sn at 2.11 to 2.15 Å", "O3 and O23": "1 P at 1.53 to 1.54 Å, 1 Cu at 1.97 to 2.01 Å (P–O–Cu 140°) and 1 Mn at 2.28 to 2.29 Å", "O4, O6, O9, O11, O12, O13, O14, O15 and O19": "1 P at 1.49 to 1.53 Å and 1 Mn at 1.84 to 2.03 Å (P–O–Mn 143 to 160°)", "O5 and O8": "1 P at 1.53 Å, 1 Mn at 1.89 Å (P–O–Mn 134 to 135°) and 1 Cu at 2.41 to 2.57 Å", "O10, O16 and O20": "1 P at 1.53 Å and 1 Sn at 1.97 to 2.03 Å (P–O–Sn 145 to 153°)", "O17": "1 P at 1.55 Å, 1 Sn at 2.00 Å (P–O–Sn 127°) and 1 Cu at 2.37 Å", "O24": "1 P at 1.55 Å, 1 Mn at 1.98 Å and 1 Cu at 2.01 Å"}, "shortest_distances_of_other_pairs_Å": {"Cu–Mn": 2.93, "Cu–Sn": 3.01}, "lowest_mixture_of_other_formulas": [{"formula": "MnPO4", "space_group": "P2_1/c", "share_of_atoms": 0.333, "formation_energy_eV_per_atom": -2.34, "structure_is_by_analogy": true}, {"formula": "Cu2P2O7", "space_group": "C2/c", "share_of_atoms": 0.306, "formation_energy_eV_per_atom": -1.905, "structure_is_from": "the Materials Project"}, {"formula": "SnP2O7", "space_group": "P-1", "share_of_atoms": 0.278, "formation_energy_eV_per_atom": -2.341, "structure_is_from": "the Materials Project"}, {"formula": "MnO2", "space_group": "P4_2/mnm", "share_of_atoms": 0.083, "formation_energy_eV_per_atom": -1.836, "structure_is_from": "the Materials Project"}], "energy_above_that_mixture_meV_per_atom": 58}, "structure": {"cell": {"a": 8.265, "b": 8.281, "c": 8.557, "alpha": 93.41, "beta": 116.59, "gamma": 118.34}, "sites": [["Cu", "1a", 0, 0, 0], ["Cu", "1a", 0.0128, 0.5002, 0.5165], ["Mn", "1a", 0.3007, 0.3643, 0.6718], ["Mn", "1a", 0.3008, 0.8705, 0.1697], ["Mn", "1a", 0.7187, 0.1443, 0.8676], ["Sn", "1a", 0.7191, 0.643, 0.368], ["P", "1a", 0.1959, 0.4608, 0.2543], ["P", "1a", 0.2357, 0.9559, 0.4944], ["P", "1a", 0.4842, 0.245, 0.0485], ["P", "1a", 0.5304, 0.7627, 0.9824], ["P", "1a", 0.7897, 0.5432, 0.7613], ["P", "1a", 0.8029, 0.0688, 0.5582], ["O", "1a", 0.0197, 0.2598, 0.0883], ["O", "1a", 0.0475, 0.7504, 0.4667], ["O", "1a", 0.1627, 0.448, 0.4167], ["O", "1a", 0.1779, 0.6205, 0.191], ["O", "1a", 0.2041, 0.9493, 0.3029], ["O", "1a", 0.2108, 0.1137, 0.5529], ["O", "1a", 0.3065, 0.083, 0.0735], ["O", "1a", 0.3541, 0.5995, 0.7923], ["O", "1a", 0.3726, 0.3217, 0.9178], ["O", "1a", 0.4138, 0.4887, 0.3102], ["O", "1a", 0.4158, 0.8282, 0.0371], ["O", "1a", 0.4465, 0.9797, 0.6425], ["O", "1a", 0.5636, 0.4999, 0.6792], ["O", "1a", 0.5905, 0.169, 0.9881], ["O", "1a", 0.598, 0.0417, 0.4104], ["O", "1a", 0.6689, 0.7139, 0.1346], ["O", "1a", 0.6768, 0.4008, 0.2442], ["O", "1a", 0.7032, 0.9263, 0.9514], ["O", "1a", 0.8099, 0.3822, 0.828], ["O", "1a", 0.8273, 0.9013, 0.52], ["O", "1a", 0.8355, 0.5514, 0.6006], ["O", "1a", 0.8355, 0.0805, 0.7532], ["O", "1a", 0.957, 0.7421, 0.9201], ["O", "1a", 0.9949, 0.2666, 0.5856]], "relaxed_in": "r²SCAN+U (U = 1.7 eV on Mn)", "before_relaxation": {"source": "a calculated one from the Alexandria database", "space_group": "R3", "cell": {"a": 8.604, "c": 21.059}, "sites": [["Cu", "3a", 0, 0, 0], ["Cu", "3a", 0, 0, 0.4964], ["Mn", "3a", 0, 0, 0.1397], ["Mn", "3a", 0, 0, 0.3533], ["Mn", "3a", 0, 0, 0.6385], ["Sn", "3a", 0, 0, 0.8541], ["P", "9b", 0.003, 0.7135, 0.247], ["P", "9b", 0.0373, 0.3695, 0.411], ["O", "9b", 0.0068, 0.2006, 0.6848], ["O", "9b", 0.0089, 0.8142, 0.3078], ["O", "9b", 0.0159, 0.1773, 0.4159], ["O", "9b", 0.0262, 0.8364, 0.9214], ["O", "9b", 0.1341, 0.4575, 0.4734], ["O", "9b", 0.1386, 0.669, 0.8519], ["O", "9b", 0.1684, 0.4864, 0.7411], ["O", "9b", 0.1704, 0.6894, 0.2406]]}}, "notes_on_the_results": {"notes": ["The crystal's relaxation began in space group R3 with 36 atoms in the primitive cell, and didn't keep that symmetry.", "Through its 6 O, Cu1 shares faces with 2 Mn, and corners with 6 P. Through its 6 O, Cu2 shares faces with 1 Mn and 1 Sn, and corners with 6 P. Through its 6 O, each Mn shares a face with 1 Cu, and corners with 6 P. Through its 6 O, Sn shares a face with 1 Cu, and corners with 6 P. Through its 4 O, each P shares corners with 2 Cu, 3 Mn and 1 Sn.", "The formation energy is relative to fcc Cu, Mn's fitted energy, grey Sn, black P (measured enthalpies usually start from red P or else from white P, which lies higher) and O₂'s fitted energy.", "No other structure of this formula was found to lie lower.", "Occupations of the d shells' natural orbitals, out of 1 for each spin, with U = 1.7 eV on Mn: Mn1, majority 0.99 × 3, 0.97, 0.39 and minority 0.23, 0.14, 0.09, 0.07, 0.06; Mn3, majority 0.99 × 3, 0.45, 0.44 and minority 0.30, 0.28, 0.16, 0.15, 0.12; Mn2, majority 0.99 × 3, 0.97, 0.40 and minority 0.22, 0.14, 0.09, 0.07, 0.06.", "The electrons with a U may settle in several states, and this is the lowest that a search found in this cell. The orbitals with a U have less symmetry than the starting structure, and the atoms were free to follow.", "The band gap is direct, at the zone-boundary point k = (−0.5, 0.5, 0.5). Both edges of the gap belong to the majority spin. Here k is in the reciprocal axes of the conventional cell.", "The crystal has moments on Cu, which has no U, and in our tests on such compounds the gap in r²SCAN+U was typically a third of HSE06's."]}, "run_times": {"relaxation_and_ground_state": ["The learned potential PET-OMat, first guess at the structure, which DFT may not use (36 atoms): 14 s on 4 vCPUs (AMD EPYC).", "r²SCAN+U single point, 2 runs (36 atoms, 3×3×3 k-mesh, spin-polarised): 49 to 63 s each on 16 vCPUs (AMD EPYC).", "r²SCAN+U search for the lowest filling of the orbitals, 3 runs (36 atoms, spin-polarised, light settings): from 58 s (8 k-points) to 30 min (9 k-points) on 4 vCPUs (AMD EPYC), summing to 34 min.", "r²SCAN+U single point, 93 runs (spin-polarised): from 21 s (36 atoms, 3×3×3 k-mesh, light settings) to 2.9 min (36 atoms, 192 k-points) on 16 vCPUs (AMD EPYC), summing to 82 min.", "r²SCAN+U relaxation, 4 runs (spin-polarised): from 2.3 min (36 atoms, 48 k-points, 9 steps) to 6.2 min (36 atoms, 98 k-points, 15 steps) on 16 vCPUs (AMD EPYC), summing to 15 min.", "r²SCAN+U single point with band energies, 4 runs (36 atoms, spin-polarised): from 47 s (3×3×3 k-mesh, bands at 19 k-points) to 4.3 min (5×5×5 k-mesh, bands at 199 k-points) on 16 vCPUs (AMD EPYC), summing to 9.2 min.", "r²SCAN+U+SOC single point with band energies (36 atoms, 3×3×3 k-mesh, bands at 19 k-points): 2.0 min on 16 vCPUs (AMD EPYC).", "Together these used 32 vCPU-hours."]}}